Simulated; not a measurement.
{"series": "A radical breaks one of a surface atom's bonds (the surface: Ge(111), with one Br on each top Ge atom; the site: 1; the bond: to *Ge (a back bond); the atom's end groups: Br; the atom's bonds to the solid: 3; the atom that the radical attacks: the reacting one)", "what_changes": "the etchant", "about": "These values are gathered from the members' own records, and the series may have further members that aren't given here. A pair of members is compared in the methods that have both. The methods disagree on it if two put it in opposite orders, each by more than any stated margin, and it's otherwise too close to tell if one is within that margin. Signs are counted likewise. A percentage is null where the mean size is within the margin. Agreement between methods doesn't show that they're right.", "quantities": [{"quantity": "the adsorption energy, in eV", "methods_and_checks": [{"for": ["Br"], "about": "Plane-wave PAW DFT on slabs in the DFT code, with no zero-point terms. A learned potential proposed the structures, r²SCAN+rVV10 converged them, and any other method is a single point on those. For five abstractions of H from silanes and germane by H or Br atoms in the gas, whose measured activation energies are 0.03 to 0.22 eV, r²SCAN+rVV10 and HSE06-D3(BJ) gave no barrier, and CCSD(T) on r²SCAN+rVV10's paths was 67% too low, so all missed our mark. The highest step of one atom's removal didn't predict the measured activation energies of eight whole etches of Si and SiO₂, and missed our mark. Three of those, all by halogens or their atoms, had a stage for which no path to a stable product was found, and the other five were off by 0.8 eV on average (about 80%). RPBE has no dispersion term, so can put a state that dispersion binds, as it does a large adsorbed molecule, far too high. The methods' agreement is therefore also counted without it."}, {"for": ["Cl"], "about": "Plane-wave PAW DFT on slabs in the DFT code, with no zero-point terms. A learned potential proposed the structures, r²SCAN+rVV10 converged them, and any other method is a single point on those. For five abstractions of H from silanes and germane by H or Br atoms in the gas, whose measured activation energies are 0.03 to 0.22 eV, r²SCAN+rVV10 and HSE06-D3(BJ) gave no barrier, and CCSD(T) on r²SCAN+rVV10's paths was 67% too low, so all missed our mark. The highest step of one atom's removal didn't predict the measured activation energies of eight whole etches of Si and SiO₂, and missed our mark. Three of those, all by halogens or their atoms, had a stage for which no path to a stable product was found, and the other five were off by 0.8 eV on average (about 80%). RPBE has no dispersion term, so can put a state that dispersion binds, as it does a large adsorbed molecule, far too high. The methods' agreement is therefore also counted without it. A value “on a cluster” is a hybrid's on the slab, corrected to the named method on a cluster that is cut from it, and so isn't independent of that hybrid's."}], "agreement": {"margin": 0.03, "all methods but RPBE and ωB97M-V on a cluster": {"on_each_pair's_order": {"agree": 1, "disagree": 0}}, "all methods": {"on_each_pair's_order": {"agree": 1, "disagree": 0}}, "HSE06-D3(BJ) against r²SCAN+rVV10": {"on_each_pair's_order": {"agree": 1, "disagree": 0}, "mean_difference": 0.075, "mean_absolute_difference_as_percent_of_the_mean_size": 16.5}, "rev-vdW-DF2 against r²SCAN+rVV10": {"on_each_pair's_order": {"agree": 1, "disagree": 0}, "mean_difference": -0.15, "mean_absolute_difference_as_percent_of_the_mean_size": 33.0}, "RPBE against r²SCAN+rVV10": {"on_each_pair's_order": {"agree": 1, "disagree": 0}, "mean_difference": 0.18, "mean_absolute_difference_as_percent_of_the_mean_size": 39.6}}}, {"quantity": "the reaction energy, in eV"}]}